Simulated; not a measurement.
{"formula": "C12H8N4O", "space_group": "Fdd2", "property": "electric field gradients and quadrupole couplings", "method": {"name": "r²SCAN+rVV10", "program": "dft", "known_error": "In our tests on 74 crystals, 83 quadrupole couplings of various elements lay typically 10% from the measured ones, and within 25% four times in five, though small ones can be far off."}, "notes": ["The gradients are for atoms at rest. Vzz is the tensor's principal value of largest size. A coupling is the size of eQVzz/h, for the isotope's tabulated quadrupole moment Q (Stone, IAEA, INDC(NDS)-0833, 2021). A site's number counts its element's sites in the structure's order.", "Our tests had no ²H, and no ¹⁴N in a molecule. Where water or a CH₃, NH₃ or NH₄ group turns, a measured coupling is an average, and can be far smaller.", "The remaining notes are on the crystal's structure and ground state.", "In a crystal of molecules, the gap in r²SCAN+rVV10 was typically 35 to 45% narrower than by G₀W₀ in our tests."], "structure": {"cell": {"a": 12.742, "b": 21.523, "c": 7.574}, "sites": [["C", "16b", 0.017, 0.1723, 0.007], ["C", "16b", 0.0322, 0.1308, 0.869], ["C", "16b", 0.0441, 0.4795, 0.8367], ["C", "16b", 0.0672, 0.2297, 1], ["C", "16b", 0.0968, 0.1481, 0.7299], ["C", "16b", 0.1072, 0.4567, 0.9848], ["H", "16b", -0.0051, 0.0857, 0.8682], ["H", "16b", 0.0323, 0.3393, 0.6187], ["H", "16b", 0.0575, 0.2632, 0.106], ["H", "16b", 0.1111, 0.1163, 0.6216], ["O", "8a", 0, 0, 0.0712], ["N", "16b", 0.0697, 0.4675, 0.6731], ["N", "16b", 0.1213, 0.4973, 0.1169]], "relaxed_in": "r²SCAN+rVV10", "starting_structure": "a measured one from the Crystallography Open Database"}, "values": {"sites": {"C1": {"Vzz_1e21_V_per_m2": 3.1, "asymmetry": 0.1}, "C2": {"Vzz_1e21_V_per_m2": 3.94, "asymmetry": 0.01}, "C3": {"Vzz_1e21_V_per_m2": 2.13, "asymmetry": 0.69}, "C4": {"Vzz_1e21_V_per_m2": 3.12, "asymmetry": 0.57}, "C5": {"Vzz_1e21_V_per_m2": 3.09, "asymmetry": 0.13}, "C6": {"Vzz_1e21_V_per_m2": 2.0, "asymmetry": 0.77}, "H1": {"Vzz_1e21_V_per_m2": 2.86, "asymmetry": 0.03, "isotope": "2H", "quadrupole_coupling_size_MHz": 0.198, "highest_NQR_line_MHz": 0.15}, "H2": {"Vzz_1e21_V_per_m2": 2.89, "asymmetry": 0.04, "isotope": "2H", "quadrupole_coupling_size_MHz": 0.2, "highest_NQR_line_MHz": 0.152}, "H3": {"Vzz_1e21_V_per_m2": 2.79, "asymmetry": 0.07, "isotope": "2H", "quadrupole_coupling_size_MHz": 0.193, "highest_NQR_line_MHz": 0.148}, "H4": {"Vzz_1e21_V_per_m2": 2.84, "asymmetry": 0.05, "isotope": "2H", "quadrupole_coupling_size_MHz": 0.196, "highest_NQR_line_MHz": 0.15}, "O": {"Vzz_1e21_V_per_m2": 19.6, "asymmetry": 0.43, "isotope": "17O", "quadrupole_coupling_size_MHz": 12.2, "highest_NQR_line_MHz": 3.53}, "N1": {"Vzz_1e21_V_per_m2": -10.9, "asymmetry": 0.79, "Vzz_axis": "at 28° to its shortest bond (to C)", "isotope": "14N", "quadrupole_coupling_size_MHz": 5.37, "highest_NQR_line_MHz": 5.09}, "N2": {"Vzz_1e21_V_per_m2": -9.82, "asymmetry": 0.28, "Vzz_axis": "at 57° to its shortest bond (to C)", "isotope": "14N", "quadrupole_coupling_size_MHz": 4.85, "highest_NQR_line_MHz": 3.99}}}, "ground_state": {"method": "r²SCAN+rVV10", "program": "dft", "energy_above_hull_meV_per_atom": 351, "magnetic_order": "none"}, "notes_on_the_results": {"notes": ["By Löwdin's projections, N1's p orbital along the axis of Vzz holds 1.52 electrons, and the two across it 1.03 each on average; N2's p orbital along the axis of Vzz holds 1.62 electrons, and the two across it 1.14 each on average. These counts move charge from anions to cations, so they compare only between sites with like neighbours, and to about 0.03 electron. In our tests such counts followed large changes of a gradient, but not always those of about 10%.", "The remaining notes are on the crystal's structure and ground state.", "Its volume ends 7% smaller than in the measured structure from which it began. The calculation leaves out thermal and zero-point expansion."]}, "run_times": {"this_property": ["r²SCAN+rVV10 single point with electric field gradients (50 atoms, 75 k-points): 20 s on 16 vCPUs (AMD EPYC).", "r²SCAN+rVV10 single point (50 atoms, 75 k-points): 39 s on 16 vCPUs (AMD EPYC).", "Together these used 16 vCPU-minutes."]}}